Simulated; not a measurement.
{"formula": "Cs2Pb2NpS6", "space_group": "C2/m", "property": "refractive index and optical absorption", "method": {"name": "r²SCAN+rVV10 by independent particles, moved to HSE06's gap, without excitons, local fields, phonons or spin–orbit coupling", "program": "dft", "known_error": "We have no test on magnets, and in our tests on 54 other crystals with direct gaps over 1.2 eV, it missed the refractive index measured below the gap by 3% on average."}, "notes": ["In a magnet one shift for all transitions is crude, and those within an ion's own shell, which colour many such crystals, are missing. With Pb and Np, spin–orbit coupling could lower the edge by anything from almost nothing to about 1.2 eV, and no value from this spectrum is corrected for that. If p, d or f levels of Pb and Np form a band edge, spin–orbit coupling mixes them, which can brighten a weak or forbidden transition, though not one that parity forbids, and can shrink the spread between polarisations. r²SCAN+rVV10 misplaces the f levels of Np, so the transitions from or to them are unreliable.", "Spin–orbit coupling, which is left out, splits a partly filled f shell, and may change the gap and this spectrum markedly.", "The onsets share the error of HSE06's gap. We have no test on such magnets, and in our tests on four magnetic dioxides of actinides HSE06 missed the measured gap by 0.3 eV on average.", "The remaining notes are on the crystal's structure and ground state.", "A partly filled 5f shell has several states in r²SCAN, and a calculation can end in one that is up to 0.1 eV per atom above the lowest, with another gap and another ranking of the magnetic orders.", "The ground state's moments on neptunium are the spins alone, without the orbital moments that spin–orbit coupling brings. The real moments on neptunium, and their order, may be quite different, or they may vanish.", "r²SCAN puts the filled 5f levels of neptunium too high and the empty ones too low, so the real gap may be much wider than r²SCAN's.", "With spin–orbit coupling a gap in r²SCAN+rVV10 is usually too narrow, so it needn't be nearer the real one than the gap without.", "r²SCAN+rVV10 can choose the wrong magnetic order, or give one to a crystal that really has none."], "values": {"refractive_index_at_long_wavelengths": 2.61, "electronic_permittivity": 6.8, "refractive_index_at_589_nm": 3.2, "refractive_index_at_589_nm_by_polarisation": {"nearly perpendicular to the ab plane": 2.73, "at 28° from b": 3.38, "at 27° from a": 3.5}, "birefringence_at_long_wavelengths": 0.405, "birefringence_at_589_nm": 0.779, "abbe_number": null, "onset_of_direct_absorption_at_1_per_μm_eV": 1.64, "onset_above_band_gap_eV": 0.24, "onset_of_direct_absorption_at_10_per_μm_eV": 1.92, "direct_absorption_at_589_nm_per_μm": 18, "efficiency_of_an_ideal_solar_cell_0.5_μm_thick_by_direct_absorption_percent": 25.4}, "structure": {"cell": {"a": 7.241, "b": 12.339, "c": 8.391, "beta": 108.02}, "sites": [["Cs", "4g", 0, 0.1794, 0], ["Pb", "4h", 0, 0.3326, 0.5], ["Np", "2c", 0, 0, 0.5], ["S", "4i", 0.2237, 0, 0.3173], ["S", "8j", 0.2135, 0.1476, 0.6831]], "relaxed_in": "r²SCAN+rVV10", "starting_structure": "a calculated one from the Alexandria database"}, "ground_state": {"method": "r²SCAN+rVV10", "program": "dft", "energy_above_hull_meV_per_atom": 62, "magnetic_order": "antiferromagnetic"}, "notes_on_the_results": {"notes": ["Every transition is moved up by 0.29 eV, which makes the least direct gap 1.46 eV, as in HSE06. The band gap in HSE06 is 1.40 eV, and without phonons nothing is absorbed between the two.", "The transition across r²SCAN+rVV10's least direct gap is forbidden or nearly so: its Kane energy 2|p|²/m is under 0.01 eV. The first transition at that point whose mean Kane energy is 1 eV or more lies 2.49 eV higher.", "Some polarisation reaches 1 per μm at 1.60 eV, and at 1.91 eV all of them do, a spread of 0.31 eV. The first polarisation lies at 28° from a and the last perpendicular to the ab plane, 87° apart.", "Up to 8 eV, the mean ε₂, smoothed by 0.1 eV, has peaks of 5.7 at 2.3 eV and 9.2 at 4.8 eV.", "Light of 589 nm lies above the direct gap, so the index there is the real part of a complex one, which we haven't tested and which can change fast with the wavelength. The mean index doesn't rise from 656 nm to 486, where it is 3.17 and 2.35, so it has no Abbe number.", "Sunlight (AM1.5G) offers 33.0 mA/cm² above the band gap of 1.40 eV, of which a film 500 nm thick on a mirror, with no reflection at its front, absorbs 25.2 by direct transitions. With only the radiative loss of a perfect absorber with that gap, a film's efficiency would be 25.4%."]}, "run_times": {"this_property": ["HSE06 single point with band energies (22 atoms, 12 k-points, bands at 6 k-points, spin-polarised): 14 min on 32 vCPUs (AMD EPYC).", "PBEsol+U single point, 6 runs (22 atoms, 4 k-points, spin-polarised): 25 to 50 s each on 4 vCPUs, summing to 3.8 min.", "PBEsol+U search for the lowest filling of the orbitals (22 atoms, 4 k-points, spin-polarised, light settings): 27 s on 4 vCPUs (AMD EPYC).", "HSE06 single point (22 atoms, 12 k-points, spin-polarised): 9.1 min on 32 vCPUs (AMD EPYC).", "r²SCAN+rVV10 single point with independent-particle optics, 2 runs (22 atoms, 64 k-points, spin-polarised): 86 s (1 k-point for the optics, 60 empty bands) and 72 min (147 empty bands, k·p interpolation between the k-points) on 16 vCPUs.", "Together these used 32 vCPU-hours."]}}